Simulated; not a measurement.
{"material": "amorphous Al₀.₅Ti₀.₅O₁.₅N₀.₁₇ on monolayer MoS₂", "family": "amorphous insulators on monolayer channels", "design": {"channel": "MoS2", "host": "Ti", "guest": "Al", "share": 0.5, "nitrogen": 0.1}, "what": "one cell of amorphous Al₀.₅Ti₀.₅O₁.₅N₀.₁₇", "formula": "Al21Ti21N7O63", "method": "Quenched from the melt with the learned potential PET-MAD, which also gave the vibrations, and relaxed with its cell in r²SCAN (our DFT code). The gap with vibrations is from one snapshot, so its difference from the gap at rest is noisy. A gap is at Γ. It passes over one filled level for every 20 anions, and up to as many empty ones that are spread over fewer than ten atoms. The optical permittivity is from r²SCAN in VASP.", "check_against_measurements": {"summary": "This method failed its check, against 20 barriers for holes by photoemission on MoS₂ and WS₂ of one or more layers. A change of insulator was 1.31 eV off (root mean square), where 0.5 was allowed and predicting no change gives 1.28. The values were 1.0 eV off, and the worst, one each of TiO₂ and ZnO, 2.5 eV. Three changes of channel on silica were 0.95 eV off, against 0.57. Six conduction edges by internal photoemission were from 0.4 eV too low to 1.4 eV too high. These figures are from before hydrogen was tethered to the anions in the melt. The channel's gap, which the barrier for electrons subtracts, is unchecked, as are the density, the permittivity and the bonds.", "properties": {}}, "caveats": ["By our own rule, a cell is partly crystallised if its cations' strongest Bragg peak is over half a perfect crystal's. Glassy ones have 0.15 to 0.4 of it, and some lie between.", "The hybrid's gaps of these glasses can miss those of real films by about 2 eV either way. Silica's is 9.9 eV against a measured 8.9 (Afanas'ev and Stesmans, 2000)."], "quench_ps": 13.8, "partly_crystallised": false, "density_g_cm3": 3.112, "optical_permittivity_zz": 3.907, "gap_ev": {"r2scan": 2.896, "hse06": 3.971, "dielectric_dependent_pbe0": 4.783, "dielectric_dependent_pbe0_with_vibrations": 4.611}, "cations": {"Al": {"anions_around": 4.429, "median_bond_angstrom": 1.813}, "Ti": {"anions_around": 5.048, "median_bond_angstrom": 1.929}}, "largest_force_left_ev_angstrom": 0.038, "structure_from_learned_potential": {"lattice_angstrom": [[11.28, 0.0, 0.0], [0.0, 11.28, 0.0], [0.0, 0.0, 11.28]], "sites_fractional": [["O", 0.7471, 0.9582, 0.2714], ["O", 0.4286, 0.4532, 0.2455], ["O", 0.9607, 0.3296, 0.225], ["Al", 0.356, 0.465, 0.8099], ["O", 0.8604, 0.2567, 0.6181], ["Ti", 0.6918, 0.2412, 0.9911], ["Ti", 0.5419, 0.4783, 0.1447], ["O", 0.2658, 0.1481, 0.2021], ["Ti", 0.3648, 0.0145, 0.197], ["O", 0.9512, 0.5553, 0.661], ["O", 0.9107, 0.5737, 0.9174], ["O", 0.7109, 0.0766, 0.7094], ["N", 0.7921, 0.3688, 0.0686], ["O", 0.7409, 0.6647, 0.358], ["O", 0.6863, 0.589, 0.0175], ["Ti", 0.226, 0.4246, 0.5866], ["Al", 0.5628, 0.3558, 0.7077], ["Ti", 0.9501, 0.2893, 0.0464], ["O", 0.3088, 0.57, 0.5308], ["Ti", 0.9644, 0.5112, 0.5018], ["O", 0.8992, 0.55, 0.1836], ["Al", 0.9002, 0.648, 0.3163], ["Al", 0.3736, 0.523, 0.3826], ["Al", 0.3986, 0.7325, 0.1878], ["O", 0.5239, 0.9722, 0.663], ["O", 0.6598, 0.4853, 0.2584], ["O", 0.6022, 0.8601, 0.4428], ["O", 0.2988, 0.7518, 0.0611], ["Al", 0.4432, 0.2534, 0.9578], ["O", 0.6488, 0.375, 0.5524], ["N", 0.5412, 0.128, 0.9109], ["O", 0.2915, 0.2601, 0.0048], ["Al", 0.8732, 0.9068, 0.1807], ["O", 0.3257, 0.8677, 0.8335], ["N", 0.2712, 0.2779, 0.6502], ["O", 0.9189, 0.0201, 0.7855], ["Ti", 0.1879, 0.1509, 0.7383], ["O", 0.1438, 0.8273, 0.375], ["Al", 0.29, 0.7939, 0.3969], ["N", 0.6699, 0.0986, 0.4636], ["O", 0.8324, 0.4488, 0.4213], ["Al", 0.8411, 0.7031, 0.6111], ["O", 0.9276, 0.6816, 0.4803], ["O", 0.5493, 0.3308, 0.0504], ["O", 0.6839, 0.1059, 0.09], ["Ti", 0.6532, 0.9571, 0.5576], ["Al", 0.2171, 0.6328, 0.0002], ["Al", 0.319, 0.8879, 0.9824], ["Al", 0.4457, 0.6105, 0.599], ["N", 0.2989, 0.0514, 0.6753], ["O", 0.7177, 0.6086, 0.5931], ["O", 0.6904, 0.2961, 0.8058], ["Ti", 0.371, 0.1641, 0.5816], ["O", 0.7625, 0.782, 0.1446], ["Al", 0.9942, 0.1702, 0.282], ["Ti", 0.002, 0.631, 0.8058], ["O", 0.3209, 0.8376, 0.5381], ["O", 0.5033, 0.0825, 0.2458], ["O", 0.1434, 0.5503, 0.1078], ["O", 0.1105, 0.2017, 0.3897], ["O", 0.5156, 0.5672, 0.4585], ["O", 0.0668, 0.3847, 0.5381], ["O", 0.1236, 0.1147, 0.901], ["O", 0.5499, 0.7895, 0.2108], ["Ti", 0.0092, 0.8922, 0.3936], ["Al", 0.5601, 0.0992, 0.7537], ["O", 0.069, 0.3683, 0.9879], ["O", 0.1311, 0.6792, 0.8808], ["O", 0.6301, 0.8624, 0.9613], ["O", 0.3489, 0.8758, 0.2733], ["O", 0.4752, 0.4932, 0.6977], ["Ti", 0.6755, 0.8047, 0.3073], ["O", 0.337, 0.6632, 0.3167], ["Al", 0.0622, 0.4709, 0.2189], ["O", 0.3502, 0.1544, 0.4199], ["Ti", 0.8137, 0.1896, 0.7563], ["O", 0.9898, 0.9394, 0.5437], ["O", 0.0361, 0.1566, 0.1107], ["Ti", 0.3822, 0.872, 0.6813], ["O", 0.9321, 0.7663, 0.7327], ["O", 0.0627, 0.1518, 0.646], ["O", 0.4863, 0.6272, 0.0985], ["Ti", 0.9665, 0.0552, 0.9365], ["Ti", 0.7918, 0.3869, 0.2451], ["O", 0.4456, 0.9506, 0.0619], ["N", 0.8626, 0.1912, 0.9303], ["Al", 0.9145, 0.9137, 0.6746], ["O", 0.2241, 0.4936, 0.7319], ["Ti", 0.7464, 0.2443, 0.4735], ["O", 0.9747, 0.0114, 0.2788], ["O", 0.9022, 0.1969, 0.4155], ["O", 0.7792, 0.8581, 0.6077], ["O", 0.295, 0.3884, 0.4224], ["O", 0.1876, 0.3642, 0.2076], ["Al", 0.19, 0.1389, 0.053], ["Al", 0.0087, 0.2313, 0.5266], ["Ti", 0.6736, 0.5251, 0.4698], ["Al", 0.8274, 0.5339, 0.0404], ["O", 0.9303, 0.7955, 0.2791], ["Al", 0.2147, 0.4021, 0.0524], ["O", 0.3031, 0.5026, 0.9569], ["Ti", 0.6336, 0.7369, 0.06], ["O", 0.4677, 0.736, 0.681], ["O", 0.0379, 0.5484, 0.3539], ["O", 0.5148, 0.2129, 0.656], ["Ti", 0.2526, 0.2541, 0.3341], ["Al", 0.5837, 0.0047, 0.0078], ["O", 0.4479, 0.343, 0.8349], ["N", 0.7157, 0.2544, 0.3003], ["Ti", 0.6558, 0.0984, 0.287], ["O", 0.2362, 0.9902, 0.0631], ["O", 0.9211, 0.9447, 0.0381]]}, "structure_after_r2scan": {"lattice_angstrom": [[11.652, -0.148, 0.073], [-0.148, 11.275, -0.137], [0.073, -0.137, 10.879]], "sites_fractional": [["O", 0.7554, 0.9568, 0.2707], ["O", 0.4327, 0.453, 0.2373], ["O", 0.9633, 0.3378, 0.2201], ["Al", 0.3675, 0.4673, 0.8166], ["O", 0.869, 0.2555, 0.6239], ["Ti", 0.6872, 0.2422, 0.9921], ["Ti", 0.5499, 0.4825, 0.141], ["O", 0.2708, 0.1391, 0.1878], ["Ti", 0.3767, 0.03, 0.2501], ["O", 0.9812, 0.5432, 0.6776], ["O", 0.9013, 0.5893, 0.9239], ["O", 0.7016, 0.071, 0.7195], ["N", 0.7931, 0.3724, 0.0641], ["O", 0.7427, 0.6706, 0.3689], ["O", 0.6739, 0.5788, 0.0204], ["Ti", 0.2312, 0.419, 0.5835], ["Al", 0.5648, 0.3573, 0.7116], ["Ti", 0.9508, 0.2982, 0.0379], ["O", 0.3208, 0.5598, 0.5333], ["Ti", 0.9669, 0.5088, 0.5139], ["O", 0.8818, 0.5549, 0.1906], ["Al", 0.8987, 0.6483, 0.3257], ["Al", 0.3818, 0.5178, 0.3796], ["Al", 0.4037, 0.7381, 0.1939], ["O", 0.5151, 0.9812, 0.6513], ["O", 0.6592, 0.4799, 0.2661], ["O", 0.6027, 0.8664, 0.4419], ["O", 0.2995, 0.7544, 0.0721], ["Al", 0.4393, 0.2529, 0.9622], ["O", 0.6541, 0.3749, 0.5602], ["N", 0.5275, 0.127, 0.9144], ["O", 0.2872, 0.2612, 0.9966], ["Al", 0.8727, 0.9009, 0.1751], ["O", 0.3394, 0.8647, 0.8418], ["N", 0.274, 0.2674, 0.635], ["O", 0.9155, 0.0304, 0.7745], ["Ti", 0.1863, 0.1486, 0.7256], ["O", 0.1488, 0.8214, 0.3512], ["Al", 0.282, 0.7852, 0.4034], ["N", 0.6842, 0.1044, 0.4687], ["O", 0.8321, 0.4467, 0.4306], ["Al", 0.8217, 0.7178, 0.6068], ["O", 0.9215, 0.6699, 0.4934], ["O", 0.5515, 0.3297, 0.0539], ["O", 0.6729, 0.1034, 0.0892], ["Ti", 0.6542, 0.9663, 0.5608], ["Al", 0.2163, 0.6356, 0.0065], ["Al", 0.3056, 0.8937, 0.9948], ["Al", 0.454, 0.6086, 0.6006], ["N", 0.301, 0.049, 0.6716], ["O", 0.714, 0.6091, 0.606], ["O", 0.6876, 0.2898, 0.8133], ["Ti", 0.3748, 0.1552, 0.5738], ["O", 0.7599, 0.7783, 0.1374], ["Al", 0.9942, 0.1715, 0.2711], ["Ti", 0.9967, 0.645, 0.8126], ["O", 0.2912, 0.8191, 0.5569], ["O", 0.5193, 0.0876, 0.2676], ["O", 0.1421, 0.5471, 0.1123], ["O", 0.1113, 0.1977, 0.3772], ["O", 0.5218, 0.5593, 0.4575], ["O", 0.0737, 0.3827, 0.5311], ["O", 0.1148, 0.1309, 0.8856], ["O", 0.5539, 0.7967, 0.2123], ["Ti", 0.0243, 0.8986, 0.3761], ["Al", 0.5547, 0.1033, 0.7531], ["O", 0.0698, 0.3722, 0.9754], ["O", 0.1297, 0.6794, 0.8861], ["O", 0.6029, 0.8643, 0.9676], ["O", 0.3616, 0.8759, 0.2962], ["O", 0.486, 0.5002, 0.7071], ["Ti", 0.6802, 0.8059, 0.3087], ["O", 0.3412, 0.6592, 0.3209], ["Al", 0.071, 0.4656, 0.2267], ["O", 0.3397, 0.1272, 0.4015], ["Ti", 0.8124, 0.1812, 0.76], ["O", 0.9981, 0.9282, 0.534], ["O", 0.0352, 0.1632, 0.1007], ["Ti", 0.381, 0.8698, 0.6828], ["O", 0.9209, 0.7693, 0.7289], ["O", 0.0687, 0.1399, 0.6269], ["O", 0.4875, 0.6318, 0.1], ["Ti", 0.9683, 0.0586, 0.9351], ["Ti", 0.795, 0.3944, 0.2436], ["O", 0.4196, 0.9715, 0.0826], ["N", 0.8597, 0.1883, 0.9327], ["Al", 0.9178, 0.9157, 0.6665], ["O", 0.2408, 0.4787, 0.7352], ["Ti", 0.7586, 0.2513, 0.4754], ["O", 0.976, 0.0121, 0.2646], ["O", 0.9086, 0.2003, 0.4099], ["O", 0.7815, 0.8699, 0.5994], ["O", 0.3076, 0.3762, 0.4163], ["O", 0.1881, 0.3591, 0.2049], ["Al", 0.1882, 0.1318, 0.0401], ["Al", 0.0121, 0.2325, 0.5228], ["Ti", 0.6751, 0.5226, 0.473], ["Al", 0.8155, 0.5414, 0.0432], ["O", 0.9287, 0.7952, 0.2811], ["Al", 0.2123, 0.4012, 0.0438], ["O", 0.3047, 0.5082, 0.9626], ["Ti", 0.6259, 0.7361, 0.0573], ["O", 0.4773, 0.7453, 0.6665], ["O", 0.0349, 0.5502, 0.358], ["O", 0.5126, 0.2152, 0.6529], ["Ti", 0.2491, 0.2494, 0.3222], ["Al", 0.5584, 0.0069, 0.0169], ["O", 0.4521, 0.3456, 0.8396], ["N", 0.7295, 0.2539, 0.2985], ["Ti", 0.6713, 0.0981, 0.2851], ["O", 0.1909, 0.9789, 0.029], ["O", 0.9144, 0.9431, 0.0275]]}, "run_times": ["r²SCAN and HSE06 on the channel in our DFT code, 2 runs (3 to 12 atoms): 8 to 30 s each on 16 vCPUs (AMD EPYC, Intel Xeon).", "melt, quench and vibrations of the glass with PET-MAD, 6 runs (112 atoms): 2,227 to 2,305 s each on 4 vCPUs (AMD EPYC).", "r²SCAN relaxation of the glass in our DFT code, 6 runs (112 atoms): 220 to 938 s each on 16 vCPUs (AMD EPYC).", "levels of the glass in our DFT code, once with HSE06 and twice with dielectric-dependent PBE0, 6 runs (112 atoms): 280 to 652 s each on 16 vCPUs (AMD EPYC).", "melt and quench of the film with PET-MAD, 16 runs (140 atoms): 2,239 to 4,542 s each on 4 vCPUs (AMD EPYC).", "relaxation of the sheet on the film with PET-MAD and D3, 16 runs (176 atoms): 409 to 1,082 s each on 4 vCPUs (AMD EPYC).", "r²SCAN+rVV10 relaxation of the stack in our DFT code, 16 runs (176 atoms): 71 to 265 s each on 16 vCPUs (AMD EPYC, Intel Xeon)."]}